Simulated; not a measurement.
{"material": "amorphous Tb₀.₉Ta₀.₁O₁.₃₇N₀.₁₅ on GaN", "family": "amorphous insulators on GaN and silicon carbide", "design": {"channel": "GaN", "host": "Tb", "guest": "Ta", "share": 0.1, "nitrogen": 0.1}, "what": "one cell of amorphous Tb₀.₉Ta₀.₁O₁.₃₇N₀.₁₅", "formula": "Ta4Tb36N6O55", "method": "Quenched from the melt with the learned potential PET-MAD, which also gave the vibrations, and relaxed with its cell in r²SCAN (our DFT code). The gap with vibrations is from one snapshot, so its difference from the gap at rest is noisy. A gap is at Γ. It passes over one filled level for every 20 anions, and up to as many empty ones that are spread over fewer than ten atoms. The optical permittivity is from r²SCAN in VASP.", "check_against_measurements": {"summary": "Barriers for holes were compared with 18 photoemission values from three groups, mostly of simple oxides on GaN. A change of insulator within one group's values was 0.63 eV off, against 1.03 eV for predicting no change, but among the metal oxides alone it was hardly better than predicting no change. Barriers for electrons failed the same check (1.6 eV off, no better than no change), and oxynitrides, the interface's own dipole and the other properties are unchecked.", "properties": {"barrier for holes": {"bar": "missed, with an error in a change of 0.63 eV, where 0.5 was allowed and predicting no change gives 1.03", "least_change_taken_as_resolved": "0.65 eV"}}, "failed": {"barrier for electrons": "an error in a change of 1.63 eV, against a bar of 0.50 and 1.60 for predicting no change"}}, "known_limit": "Against 12 measured cases on GaN and SiC, ten of this method's conduction edges were within about 0.8 eV, as often high as low. MgO's was about 3 eV too low, and that of an oxide of Al and Ti 1.5 eV too high. So a change in the barrier for electrons between insulators was no better than predicting none. Where our DFT code holds a lanthanide's 4f shell in the core, it uses pslibrary's PAW files with an added f projector. That projector was set by agreement with VASP, so a repeat in VASP isn't wholly independent.", "caveats": ["The learned potential treated Tb as Y. DFT has Tb with its 4f shell in the core, so the edges leave out any 4f levels.", "By our own rule, a cell is partly crystallised if its cations' strongest Bragg peak is over half a perfect crystal's. Glassy ones have 0.15 to 0.4 of it, and some lie between.", "The hybrid's gaps of these glasses can miss those of real films by about 2 eV either way. Silica's is 9.9 eV against a measured 8.9 (Afanas'ev and Stesmans, 2000), and MgO's barriers on GaN are 2.3 eV for holes and 0.1 for electrons, against a measured 1.2 and 2.8 (Supardan and colleagues, 2019)."], "quench_ps": 13.8, "partly_crystallised": false, "density_g_cm3": 8.046, "optical_permittivity_zz": 4.137, "gap_ev": {"r2scan": 3.055, "hse06": 3.912, "dielectric_dependent_pbe0": 4.581, "dielectric_dependent_pbe0_with_vibrations": 4.459}, "cations": {"Ta": {"anions_around": 5.75, "median_bond_angstrom": 1.984}, "Tb": {"anions_around": 6.139, "median_bond_angstrom": 2.315}}, "largest_force_left_ev_angstrom": 0.052, "structure_from_learned_potential": {"lattice_angstrom": [[11.481, 0.0, 0.0], [0.0, 11.481, 0.0], [0.0, 0.0, 11.481]], "sites_fractional": [["Ta", 0.2338, 0.8295, 0.4766], ["Tb", 0.2947, 0.7025, 0.0943], ["O", 0.8609, 0.2483, 0.7889], ["Tb", 0.3987, 0.0613, 0.5399], ["Tb", 0.3712, 0.604, 0.3906], ["O", 0.192, 0.2384, 0.8643], ["O", 0.9601, 0.7283, 0.2988], ["Tb", 0.0318, 0.9196, 0.9795], ["O", 0.901, 0.5649, 0.0743], ["O", 0.7289, 0.6541, 0.7912], ["Ta", 0.5491, 0.4745, 0.6404], ["N", 0.4585, 0.5828, 0.7174], ["O", 0.3666, 0.8684, 0.1372], ["Tb", 0.0992, 0.578, 0.6239], ["Tb", 0.3064, 0.5237, 0.842], ["Tb", 0.0466, 0.3314, 0.7651], ["Tb", 0.8307, 0.8064, 0.7439], ["Tb", 0.894, 0.3001, 0.4694], ["O", 0.961, 0.9384, 0.6481], ["O", 0.4795, 0.3219, 0.6642], ["Tb", 0.1244, 0.0998, 0.4907], ["O", 0.9994, 0.0745, 0.8666], ["O", 0.9227, 0.775, 0.9245], ["O", 0.142, 0.0267, 0.1325], ["O", 0.3393, 0.9305, 0.3933], ["Tb", 0.6986, 0.0153, 0.5011], ["O", 0.5371, 0.0526, 0.3923], ["N", 0.2801, 0.1955, 0.4164], ["Ta", 0.5929, 0.6316, 0.187], ["O", 0.3464, 0.7324, 0.5506], ["Tb", 0.5045, 0.9002, 0.2635], ["Tb", 0.3894, 0.2453, 0.8204], ["N", 0.698, 0.5291, 0.2582], ["Tb", 0.0439, 0.6208, 0.9476], ["Tb", 0.6277, 0.393, 0.3697], ["O", 0.2113, 0.5083, 0.4672], ["O", 0.6509, 0.578, 0.5539], ["O", 0.753, 0.3439, 0.0238], ["N", 0.7716, 0.0056, 0.7986], ["Tb", 0.4197, 0.1746, 0.2815], ["Tb", 0.3015, 0.8044, 0.7715], ["O", 0.0492, 0.1704, 0.6505], ["O", 0.4638, 0.4514, 0.4775], ["O", 0.1058, 0.7239, 0.5038], ["Tb", 0.8617, 0.1866, 0.9723], ["O", 0.245, 0.9392, 0.6133], ["O", 0.2015, 0.9172, 0.8893], ["O", 0.5831, 0.1942, 0.8739], ["O", 0.5635, 0.0833, 0.6421], ["O", 0.5108, 0.3257, 0.221], ["Tb", 0.7699, 0.5089, 0.9299], ["O", 0.8143, 0.1448, 0.5863], ["Tb", 0.5987, 0.2248, 0.0641], ["Tb", 0.3019, 0.3485, 0.5452], ["O", 0.921, 0.6776, 0.6247], ["O", 0.2326, 0.7255, 0.3141], ["Tb", 0.3158, 0.0297, 0.0469], ["O", 0.0079, 0.1745, 0.3652], ["O", 0.503, 0.8353, 0.7507], ["Tb", 0.0971, 0.87, 0.236], ["O", 0.769, 0.2685, 0.3128], ["O", 0.383, 0.057, 0.8637], ["O", 0.5133, 0.7301, 0.3694], ["O", 0.3001, 0.2174, 0.1334], ["O", 0.4214, 0.5785, 0.1968], ["O", 0.1798, 0.4215, 0.2258], ["O", 0.7167, 0.3614, 0.5442], ["Tb", 0.565, 0.7455, 0.5639], ["Tb", 0.8529, 0.4073, 0.1887], ["Tb", 0.1283, 0.2345, 0.2199], ["Tb", 0.8595, 0.0916, 0.2414], ["O", 0.9459, 0.4954, 0.8308], ["O", 0.2154, 0.5375, 0.0097], ["O", 0.4901, 0.0689, 0.1382], ["O", 0.0953, 0.9272, 0.4178], ["N", 0.628, 0.6108, 0.0278], ["O", 0.4089, 0.3906, 0.9406], ["O", 0.9511, 0.4393, 0.3468], ["O", 0.8333, 0.9701, 0.3791], ["O", 0.6593, 0.7894, 0.1938], ["Tb", 0.5528, 0.6816, 0.8615], ["Tb", 0.3382, 0.4095, 0.1148], ["Ta", 0.8982, 0.0747, 0.7196], ["Tb", 0.8463, 0.747, 0.1454], ["O", 0.1701, 0.6613, 0.7831], ["O", 0.9267, 0.923, 0.1437], ["O", 0.2972, 0.1751, 0.6528], ["O", 0.3718, 0.7027, 0.9198], ["N", 0.7266, 0.8412, 0.5695], ["O", 0.9598, 0.2413, 0.1265], ["Tb", 0.6795, 0.2444, 0.7041], ["Tb", 0.5686, 0.007, 0.8125], ["O", 0.1119, 0.7575, 0.079], ["Tb", 0.1827, 0.0755, 0.7763], ["Tb", 0.0886, 0.5612, 0.326], ["Tb", 0.8166, 0.5252, 0.6513], ["Tb", 0.9199, 0.8195, 0.4763], ["O", 0.974, 0.4219, 0.601], ["O", 0.6692, 0.4349, 0.7595], ["O", 0.2096, 0.4272, 0.7032], ["O", 0.7417, 0.1077, 0.0894]]}, "structure_after_r2scan": {"lattice_angstrom": [[11.439, 0.182, -0.189], [0.182, 11.677, -0.173], [-0.189, -0.173, 11.455]], "sites_fractional": [["Ta", 0.2331, 0.8231, 0.4728], ["Tb", 0.2981, 0.7015, 0.0942], ["O", 0.8608, 0.2457, 0.7921], ["Tb", 0.3969, 0.0562, 0.5385], ["Tb", 0.3621, 0.5858, 0.3759], ["O", 0.1905, 0.2336, 0.863], ["O", 0.9562, 0.7326, 0.2919], ["Tb", 0.0328, 0.9144, 0.9726], ["O", 0.9083, 0.5606, 0.0762], ["O", 0.7275, 0.6543, 0.7849], ["Ta", 0.5442, 0.4731, 0.6421], ["N", 0.4561, 0.5851, 0.7177], ["O", 0.3687, 0.8698, 0.1306], ["Tb", 0.0944, 0.5767, 0.626], ["Tb", 0.3121, 0.5222, 0.8424], ["Tb", 0.046, 0.3283, 0.7635], ["Tb", 0.8267, 0.8043, 0.7376], ["Tb", 0.8927, 0.2853, 0.4812], ["O", 0.9595, 0.9329, 0.6503], ["O", 0.4727, 0.3257, 0.6665], ["Tb", 0.1309, 0.0962, 0.4909], ["O", 0.0029, 0.0724, 0.8645], ["O", 0.9151, 0.7688, 0.9262], ["O", 0.1394, 0.0066, 0.1166], ["O", 0.339, 0.9234, 0.3967], ["Tb", 0.6939, 0.0135, 0.5003], ["O", 0.5297, 0.0541, 0.3924], ["N", 0.2691, 0.2048, 0.4095], ["Ta", 0.5997, 0.6385, 0.1982], ["O", 0.3481, 0.7256, 0.544], ["Tb", 0.5, 0.9004, 0.2659], ["Tb", 0.3832, 0.2426, 0.8165], ["N", 0.7029, 0.5321, 0.2689], ["Tb", 0.044, 0.6163, 0.9477], ["Tb", 0.6297, 0.3989, 0.3744], ["O", 0.2091, 0.5137, 0.4807], ["O", 0.6413, 0.5678, 0.5484], ["O", 0.7553, 0.3463, 0.0241], ["N", 0.7716, 0.0042, 0.795], ["Tb", 0.4178, 0.1836, 0.2813], ["Tb", 0.3015, 0.7956, 0.7662], ["O", 0.0395, 0.1681, 0.6438], ["O", 0.4587, 0.4437, 0.4764], ["O", 0.1032, 0.7216, 0.5013], ["Tb", 0.8739, 0.1917, 0.9785], ["O", 0.2472, 0.9343, 0.6126], ["O", 0.2038, 0.913, 0.8829], ["O", 0.5797, 0.1923, 0.8732], ["O", 0.5585, 0.0839, 0.6438], ["O", 0.5117, 0.3273, 0.221], ["Tb", 0.7718, 0.5097, 0.9325], ["O", 0.8067, 0.1429, 0.5893], ["Tb", 0.6014, 0.2286, 0.0629], ["Tb", 0.2989, 0.3509, 0.547], ["O", 0.9145, 0.6737, 0.6161], ["O", 0.2306, 0.7277, 0.3137], ["Tb", 0.3106, 0.033, 0.0448], ["O", 0.0093, 0.1715, 0.3683], ["O", 0.5016, 0.8341, 0.7535], ["Tb", 0.0932, 0.8706, 0.2311], ["O", 0.7747, 0.277, 0.3158], ["O", 0.3787, 0.0584, 0.8605], ["O", 0.5092, 0.7187, 0.357], ["O", 0.2832, 0.2305, 0.1443], ["O", 0.4353, 0.5778, 0.1853], ["O", 0.2245, 0.4681, 0.2535], ["O", 0.7181, 0.3576, 0.5497], ["Tb", 0.5604, 0.738, 0.5559], ["Tb", 0.8537, 0.4099, 0.1929], ["Tb", 0.1268, 0.2805, 0.2587], ["Tb", 0.8691, 0.0922, 0.2425], ["O", 0.9417, 0.4938, 0.8262], ["O", 0.2187, 0.5343, 0.0083], ["O", 0.4847, 0.0756, 0.1365], ["O", 0.0934, 0.9237, 0.4182], ["N", 0.6486, 0.6325, 0.0376], ["O", 0.4158, 0.3865, 0.9396], ["O", 0.9916, 0.4176, 0.331], ["O", 0.8343, 0.9783, 0.3815], ["O", 0.6638, 0.7944, 0.2116], ["Tb", 0.5561, 0.6876, 0.8653], ["Tb", 0.3437, 0.4093, 0.1132], ["Ta", 0.8961, 0.0703, 0.7211], ["Tb", 0.8398, 0.7501, 0.1298], ["O", 0.1681, 0.6587, 0.7855], ["O", 0.9229, 0.9237, 0.1386], ["O", 0.2873, 0.1718, 0.6451], ["O", 0.3733, 0.6977, 0.9211], ["N", 0.7185, 0.8388, 0.5611], ["O", 0.9686, 0.2482, 0.136], ["Tb", 0.6762, 0.2442, 0.7102], ["Tb", 0.5684, 0.0063, 0.8118], ["O", 0.1126, 0.7544, 0.0747], ["Tb", 0.183, 0.0685, 0.7731], ["Tb", 0.0853, 0.5792, 0.3349], ["Tb", 0.8131, 0.5225, 0.652], ["Tb", 0.9175, 0.8209, 0.4711], ["O", 0.973, 0.4194, 0.5968], ["O", 0.6663, 0.4366, 0.7624], ["O", 0.2075, 0.4221, 0.7091], ["O", 0.7494, 0.1158, 0.0868]]}, "run_times": ["r²SCAN and HSE06 on the channel's crystal in our DFT code (4 atoms): 11 s on 16 vCPUs (Intel Xeon).", "melt, quench and vibrations of the glass with PET-MAD, 6 runs (101 atoms): 936 to 1,481 s each on 4 vCPUs (AMD EPYC, Intel Xeon).", "r²SCAN relaxation of the glass in our DFT code, 6 runs (101 atoms): 205 to 539 s each on 16 vCPUs (AMD EPYC, Intel Xeon).", "levels of the glass in our DFT code, once with HSE06 and twice with dielectric-dependent PBE0, 6 runs (101 atoms): 246 to 624 s each on 16 vCPUs (AMD EPYC, Intel Xeon).", "melt and quench of the insulator on the channel with PET-MAD, 10 runs (280 atoms): 684 to 1,571 s each on 16 vCPUs (AMD EPYC, Intel Xeon).", "r²SCAN relaxation of the stack in our DFT code, 10 runs (370 atoms): 398 to 1,507 s each on 16 vCPUs (AMD EPYC, Intel Xeon)."]}